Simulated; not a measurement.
{"formula": "Li3MnFe2(BO3)3", "space_group": "P1", "property": "magnetic ordering temperature, exchange couplings and magnons", "method": {"name": "r²SCAN+U (U = 1.7 eV on Mn and 2.5 eV on Fe) fit to collinear orders' energies, with a classical Monte Carlo", "program": "The DFT code and UppASD 6.0.2", "known_error": "On oxides and fluorides with a U it was mostly too low, and came within a quarter of the measured ordering temperature for 7 of 9 in our first test but only 1 of 11 in a second, where it gave 0.1 to 2 times the measured one, and it was far too high for a ferromagnetic iodide."}, "notes": ["These values belong to the calculated collinear order, which may well not be the real one, and another order would have others.", "The couplings are from the energies of collinear orders, with the relaxed crystal held. 23 runs were made, in cells of up to 72 atoms. The k-meshes have 18 to 36 points.", "The model leaves out anisotropy, which can hold a collinear order against a small gain.", "The Curie–Weiss temperature is much rougher than an ordering temperature, and can have the wrong sign where couplings compete.", "A coupling's neighbours are the number of such pairs that an atom of its first site has, on average.", "With a U the couplings and magnons may still be too strong. Classical spins order too low, which can hide that in the temperature.", "An element's sites are numbered as they come in the structure.", "The remaining notes are on the crystal's structure and ground state.", "In our tests on oxides, the gap in r²SCAN with a U missed measured ones by 0.5 eV on average, and was about as often too wide as too narrow.", "r²SCAN+U can choose the wrong magnetic order, or give one to a crystal that really has none.", "With a U, an order of the d orbitals can distort a crystal far more than it really does."], "caution": "Some of these results are doubtful; see the notes after them.", "structure": {"cell": {"a": 3.124, "b": 8.075, "c": 8.098, "alpha": 60.42, "beta": 89.68, "gamma": 88.67}, "sites": [["Li", "1a", 0, 0, 0], ["Li", "1a", 0.0078, 0.3162, 0.4279], ["Li", "1a", 0.973, 0.578, 0.742], ["Mn", "1a", 0.4862, 0.284, 0.0977], ["Fe", "1a", 0.4841, 0.6778, 0.3583], ["Fe", "1a", 0.5174, 0.9311, 0.7108], ["B", "1a", 0.4929, 0.2999, 0.7212], ["B", "1a", 0.9923, 0.9622, 0.3936], ["B", "1a", 0.9943, 0.6309, 0.0605], ["O", "1a", 0.0288, 0.7217, 0.166], ["O", "1a", 0.0626, 0.0452, 0.505], ["O", "1a", 0.4812, 0.4126, 0.8062], ["O", "1a", 0.4922, 0.1038, 0.8335], ["O", "1a", 0.5051, 0.3842, 0.5261], ["O", "1a", 0.913, 0.7697, 0.4789], ["O", "1a", 0.9775, 0.4363, 0.1491], ["O", "1a", 0.9773, 0.7378, 0.865], ["O", "1a", 0.999, 0.0714, 0.1988]], "relaxed_in": "r²SCAN+U (U = 1.7 eV on Mn and 2.5 eV on Fe)", "starting_structure": "a calculated one from the Materials Project"}, "values": {"neel_temperature_K": null, "mean_field_temperature_K": null, "curie_weiss_temperature_K": -33, "model_keeps_the_order": false, "magnon_bandwidth_meV": null, "mean_spins_with_what_they_induce_μB": {"Mn": 5.0, "Fe2": 4.0, "Fe1": 4.0}, "chief_couplings": [{"pair": "Mn–Mn", "distance_Å": 3.12, "neighbours": 2, "spins": "opposed", "J_meV": -4.87}, {"pair": "Fe2–Fe2", "distance_Å": 3.12, "neighbours": 2, "spins": "opposed", "J_meV": 2.39}, {"pair": "Fe1–Fe1", "distance_Å": 3.12, "neighbours": 2, "spins": "opposed", "J_meV": 1.24}, {"pair": "Fe2–Fe1", "distance_Å": 4.26, "neighbours": 1, "spins": "parallel", "J_meV": -0.56}, {"pair": "Fe2–Fe1", "distance_Å": 4.59, "neighbours": 1, "spins": "opposed", "J_meV": -1.12}, {"pair": "Fe2–Fe1", "distance_Å": 5.18, "neighbours": 1, "spins": "opposed", "J_meV": -0.52}, {"pair": "Fe2–Fe1", "distance_Å": 5.24, "neighbours": 1, "spins": "opposed", "J_meV": -0.81}, {"pair": "Mn–Fe2", "distance_Å": 4.34, "neighbours": 1, "spins": "parallel", "J_meV": -0.71}, {"pair": "Mn–Fe2", "distance_Å": 5.17, "neighbours": 1, "spins": "opposed", "J_meV": -1.16}, {"pair": "Mn–Fe2", "distance_Å": 5.31, "neighbours": 1, "spins": "opposed", "J_meV": -1.31}, {"pair": "Mn–Fe1", "distance_Å": 5.22, "neighbours": 1, "spins": "opposed", "J_meV": -1.21}, {"pair": "Mn–Fe1", "distance_Å": 5.22, "neighbours": 1, "spins": "parallel", "J_meV": -0.47}, {"pair": "Mn–Fe1", "distance_Å": 5.35, "neighbours": 1, "spins": "opposed", "J_meV": -1.6}]}, "ground_state": {"method": "r²SCAN+U", "program": "dft", "energy_above_hull_meV_per_atom": 5, "magnetic_order": "antiferromagnetic"}, "notes_on_the_results": {"notes": ["They are fitted to E = −Σ J e·e over pairs of unit vectors, so a positive J favours parallel spins. There are 16 couplings, out to 5.4 Å, which take in those of longer bonds. Of the couplings, 3 are too small to tell from none, and taken as none. The fit misses the energies by 0.20 meV per spin, where those energies span 6.2 meV per spin. So large a misfit could hide weak couplings that matter, so the results are rough.", "All of one atom's couplings add up to: Mn +13.8, Fe2 −1.13, Fe1 +1.74 meV. In such a sum each counts as positive where it favours this order. In the model, parallel spins lie 6.0 meV per spin above this order, with the structure held.", "Cooled in UppASD, the model ends in a spiral or canted state, 1.7 meV per spin below this order. That gain is 41.3% of the cooled state's energy. In that state the Fe2–Fe2 pairs at 3.12 Å that are opposed in this order have a mean cosine of +0.95, and the Fe1–Fe1 pairs at 3.12 Å that are opposed in this order have a mean cosine of +0.67.", "In a classical Monte Carlo (UppASD) the cooled state orders at 15 K, against 42 K in mean field. Since that state isn't the collinear order that was calculated, neither of its temperatures is given as a value.", "With the same couplings, quantum spins that all had one S would have mean-field and Curie–Weiss temperatures (S + 1)/S times as large as these classical ones. But the model's moments differ in size, and if the real spins do too, no such factor holds.", "The remaining notes are on the crystal's structure and ground state.", "The crystal's relaxation began in space group Pm with 18 atoms in the primitive cell, and didn't keep that symmetry.", "The lowest calculated mixture of competing phases rests on the fitted energy of Fe, with which that metal's compounds are usually off by 0.1 eV for each of its atoms, and seldom by over 0.3. Alloys and other metal-rich compounds of Fe are left out in r²SCAN+U, and one of them might lower the mixture."]}, "run_times": {"this_property": ["r²SCAN+U single point, 23 runs (spin-polarised): from 21 s (36 atoms, 36 k-points) to 2.6 min (72 atoms, 18 k-points) on 16 vCPUs (Intel Xeon), summing to 25 min.", "UppASD, classical Heisenberg Monte Carlo temperature scan with the model's ground state (6 spins and 26 couplings per cell, supercells of some thousands of spins): 44 s on 16 vCPUs (AMD EPYC).", "Together these used 6.8 vCPU-hours."]}}